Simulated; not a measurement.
{"formula": "BaDy2NiO5", "space_group": "Immm", "property": "effective masses", "method": {"name": "r²SCAN+U without spin–orbit coupling or phonons, as the bare bands' conductivity masses, averaged over each edge's carriers at 300 K", "program": "Our DFT code and BoltzTraP2 26.3.1", "known_error": "We have no test on magnets, whose masses depend strongly on the functional and the U."}, "notes": ["A carrier's mass is the harmonic mean over directions.", "The distance to the next band is the least at one k-point, among the states within 0.1 eV of the edge.", "Real 4f levels, which are left out, can lie within the gap, and then take the place of a band edge.", "The moments are held in their order, which a real crystal may have lost at 300 K. Another order, even of nearly the same energy, can halve or double a heavy mass.", "These masses can depend strongly on the U, and with the same U two codes differed by a quarter in one of our tests. Real carriers in such a crystal may hop as small polarons, which are left out.", "The remaining notes are on the crystal's structure and ground state.", "Dy is calculated as trivalent, with its 4f electrons held in the core, so their moment and levels are left out. Its PAW file is pslibrary's, regenerated with an added f projector that was set by agreement with VASP.", "In our tests on oxides of divalent Mn or Ni, the gap in r²SCAN with a U was mostly too narrow, by up to 1.8 eV.", "r²SCAN+U can choose the wrong magnetic order, or give one to a crystal that really has none."], "values": {"electron_mass_mₑ": 0.77, "electron_masses_by_direction_mₑ": {"along c": 0.56, "along a": 0.93, "along b": 0.97}, "electron_density_of_states_mass_mₑ": 0.77, "effective_density_of_conduction_states_at_300_K_per_cm3": 1.7e+19, "distance_to_the_next_conduction_band_of_its_spin_eV": 0.73, "hole_mass_mₑ": 1.6, "hole_masses_by_direction_mₑ": {"along a": 0.7, "along c": 3.0, "along b": 8.2}, "hole_density_of_states_mass_mₑ": 2.5, "effective_density_of_valence_states_at_300_K_per_cm3": 1e+20, "distance_to_the_next_valence_band_of_its_spin_eV": 0.35}, "structure": {"cell": {"a": 3.765, "b": 5.754, "c": 11.338}, "sites": [["Ba", "2a", 0, 0, 0], ["Dy", "4j", 0.5, 0, 0.2971], ["Ni", "2c", 0.5, 0.5, 0], ["O", "2d", 0.5, 0, 0.5], ["O", "8l", 0, 0.2399, 0.3505]], "relaxed_in": "r²SCAN+U (U = 2.4 eV on Ni)", "starting_structure": "a measured one from the Crystallography Open Database"}, "ground_state": {"method": "r²SCAN+U", "program": "our DFT code", "energy_above_hull_meV_per_atom": 5, "magnetic_order_without_4f_moments": "antiferromagnetic"}, "notes_on_the_results": {"notes": ["The magnetic cell is twice as large as the crystal's primitive cell. That folds the bands, so the next band can be the same one, brought from another wavevector."]}, "run_times": {"this_property": ["Our DFT code, r²SCAN+U single point with band energies, 5 runs (18 atoms, 200 k-points, spin-polarised): from 32 s (bands at 72 k-points) to 65 s (bands at 320 k-points) on 16 vCPUs (AMD EPYC), summing to 4.3 min.", "BoltzTraP2, band interpolation and Boltzmann transport (18 atoms, 6 bands, 577 irreducible k-points): 11 s on 4 vCPUs (AMD EPYC).", "Together these used 69 vCPU-minutes."]}}